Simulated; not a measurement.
{"formula": "LaCuOTe", "space_group": "P4/nmm", "property": "the gap, split-off energies, and Rashba and valley splittings of an insulator", "method": {"name": "a study of the band edges with spin–orbit coupling, starting from the crystal as relaxed in r²SCAN", "program": "dft", "settings": {"functional": "r2SCAN"}, "run_in": "r²SCAN with spin–orbit coupling", "as_run": ["The DFT code calculated the crystal again in r²SCAN with spin–orbit coupling, self-consistently and with no atom moved."], "in_general": "The DFT code finds the band edges self-consistently with spin–orbit coupling, on the ground state's structure. A Rashba or other linear coefficient is half the slope at which the spins' branches part, from where time reversal joins them. In r²SCAN, split-off energies lie typically 5% under the measurements in Carrier and Wei (arXiv:cond-mat/0403409). One giant Rashba splitting matches Sakano's photoemission (arXiv:1205.3005). The gaps are too narrow. The DFT code gives the levels and spins. Our own scripts take their differences and slopes, and take the crystal field out of a split-off energy by Hopfield's model."}, "notes": ["The DFT code calculated the crystal again in r²SCAN with spin–orbit coupling, self-consistently and with no atom moved.", "The crystal has an inversion, which with time reversal keeps every level twofold, so no band's spins are split."], "caution": "Some of these results are doubtful; see the notes after them.", "values": {"band_gap_with_spin–orbit_coupling_in_r²SCAN_in_eV": 1.32, "split-off_energy_of_the_valence_edge_in_r²SCAN_in_eV": null, "spin_splitting_at_the_valence_edge_in_r²SCAN_in_meV": 0, "linear_coefficient_of_the_valence_edge's_spin_splitting_in_r²SCAN_in_eV_Å": 0, "share_of_Rashba's_pattern_in_the_valence_edge's_spins_in_r²SCAN_in_%": 0, "share_of_the_valence_edge's_spins_on_one_axis_in_r²SCAN_in_%": null, "overall_share_of_the_valence_edge's_spins_on_one_axis_in_r²SCAN_in_%": null, "split-off_energy_of_the_conduction_edge_in_r²SCAN_in_eV": null, "spin_splitting_at_the_conduction_edge_in_r²SCAN_in_meV": 0, "linear_coefficient_of_the_conduction_edge's_spin_splitting_in_r²SCAN_in_eV_Å": 0, "share_of_Rashba's_pattern_in_the_conduction_edge's_spins_in_r²SCAN_in_%": 0, "share_of_the_conduction_edge's_spins_on_one_axis_in_r²SCAN_in_%": null, "overall_share_of_the_conduction_edge's_spins_on_one_axis_in_r²SCAN_in_%": null, "valley_splitting_of_the_valence_edge_in_r²SCAN_in_meV": 0}, "structure": {"origin_choice": 2, "cell": {"a": 4.178, "c": 9.376}, "sites": [["La", "2c", 0.25, 0.25, 0.3737], ["Cu", "2a", 0.75, 0.25, 0], ["O", "2b", 0.75, 0.25, 0.5], ["Te", "2c", 0.25, 0.25, 0.8266]], "relaxed_in": "r²SCAN", "starting_structure": "a calculated one from the Materials Project"}, "notes_on_the_results": {"notes": ["Band gap with the coupling: 1.32 eV, direct, at Γ, against 1.48 eV without it.", "Without the coupling, the valence edge at Γ has three levels within 740 meV. With it, the second pair of levels there lies 275 meV lower than the first, and the third 980 meV lower. The closest fit to one threefold level has a split-off energy of 485 meV. That doesn't count as a value, since levels so far apart may be unrelated, and fit by chance.", "Without the coupling, the conduction edge isn't a threefold level that lies clear of the other bands, so it gets no split-off energy."]}, "run_times": {"this_calculation": ["r²SCAN+SOC single point with band energies (8 atoms, 64 k-points, with a search for the band edges over many further k-points): 12 s on 16 vCPUs (AMD EPYC)."]}}